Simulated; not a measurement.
{"layers_of": "SiH", "formula": "SiH", "series": "Only the coverage changes.", "face": "Ir(100)", "about": "Part of a network of reactions for the thermal atomic layer deposition of Ir on itself. The slab was cut from the crystal at rev-vdW-DF2's lattice (a = 3.859 Å), and is 7.7 Å thick, with its lowest 60% of atoms held. In rev-vdW-DF2 its surface energy is 22% above that of the lowest face that was tried, (111). In rev-vdW-DF2's tests of this slab with Cl, CO and an adatom, a finer k-mesh than the energies' moved an energy of adsorption by up to 0.009 eV (0.5%), a wider cell (where the site was the same) by 0.02 eV (0.9%), and more held layers by 0.06 eV (3.3%), where the percentages are of those energies' mean size. This face is as it was cut. A real clean Ir(100) takes on a denser, nearly hexagonal top layer, which many adsorbates undo, and which wasn't calculated.", "method": "Plane-wave PAW DFT in our DFT code. rev-vdW-DF2 made the structures and vibrations, from starts that learned potentials proposed, and r²SCAN+rVV10, optB88-vdW and RPBE are single points on those structures. optB88-vdW is close kin to rev-vdW-DF2, so their agreement shows little. RPBE has no dispersion, so it binds large fragments too weakly, to the slab and to each other. A star marks what is adsorbed. Energies are electronic, with no zero-point energy unless they say so. PET-MAD ran with D3 dispersion. The slab is Ir80, with its lowest 48 atoms held, in a cell of 1.19 nm² by 25 Å, with a dipole correction. Its k-mesh is 2×2 shifted for structures and 3×3 shifted for energies, which are extrapolated from a Gaussian smearing of 0.2 eV. Each energy had a search for lower electronic states. rev-vdW-DF2's also tested for a magnet, and the other methods have spin only where it found one. Each layer is the lowest that was found with every copy whole and touching the slab, and with no atom of the slab over about 1.8 Å from its site. It has to repeat with the cell, so an order that doesn't fit is missed. Copies may not come within bonding distance, of about 1.25 single bonds, except by metal, Si or B atoms, or as bare P. Nothing here tests a layer against breaking up, or against a compound of the film.", "known_errors": ["Against 9 binding energies of H, O and small molecules on Ru, Rh and Ir, derived from measurements, the mean absolute error was 0.33 eV (29% of the mean size) in rev-vdW-DF2, 0.49 (43%) in r²SCAN+rVV10, 0.33 (29%) in optB88-vdW and 0.29 (25%) in RPBE. In rev-vdW-DF2, all of them were too strong. RPBE's error is mostly that of NH₃ and two alkanes, which it binds too weakly or not at all. In rev-vdW-DF2, 7 differences between them of over 0.2 eV (0.61 on average) were 25% off, and 100% had the right sign. So rev-vdW-DF2 missed our pass mark (0.2 eV and 25%, with differences under 50% off and 85% right in sign). Trends between faces are barely tested. No measured case had a halogen, a precursor or a large ligand, or was on Mo or a compound.", "Against the 7 densest layers seen in vacuum on Ru and Rh, the mean absolute error was 0.10 of a layer (17% of the mean size) in rev-vdW-DF2, 0.14 (23%) in r²SCAN+rVV10, 0.10 (17%) in optB88-vdW and 0.08 (14%) in RPBE. Ours end where one more molecule binds by under 30 kT, partly at assumed temperatures, and Cl's and Br's were 56% and 31% too dense in rev-vdW-DF2, though slow sticking may limit the measured ones. Against 2 measured falls of binding with coverage on Ru, the mean absolute error was 0.18 eV (41% of the mean size) in rev-vdW-DF2, 0.15 (34%) in r²SCAN+rVV10, 0.18 (40%) in optB88-vdW and 0.07 (16%) in RPBE. So rev-vdW-DF2 met our pass mark (20% in the layers, and 0.2 eV and 50% in the falls). No measured case was of a large ligand, or on Mo or a compound.", "For 42 random fragments and faces, a search twice as long from another seed differed by 0.010 eV a copy on average over 216 counts (4% of their mean change with coverage), and 0.24 at worst, where no atom of the slab had moved by over 0.8 Å. Where one had, it was 0.037 eV a copy on average over 69 counts (11% of their mean change with coverage), and 0.23 at worst.", "In 54 random cases with no spin in the narrower cells, VASP's r²SCAN+rVV10 gave the changes in a copy's mean energy with coverage within 0.011 eV of this program's on average (2.4% of their mean size), and 0.05 eV at worst."], "search": "At each count the learned potential PET-MAD began 48 to 96 relaxations, of ordered and random arrangements and of changes to the lowest. Another learned potential also ranked the lowest, with short anneals. DFT relaxed up to 4 of each count, and a lower one may exist.", "reaction": "SiH4(g) → SiH* + 1.5 H2(g)", "how_to_read": "A further copy's energy is the mean for those added since the row before. Structures have z from the clean slab's highest atom. Distances between copies leave out H. Only the last listed copy vibrates, with everything else still, and it needn't be a typical one.", "clean_face_in_rev-vdW-DF2": {"sides_Å": [[10.91, 0.0], [0.0, 10.91]], "repeats_of_its_smallest_cell": 16, "work_function_eV": 5.81, "highest_atoms_Å": "Ir 1.36 1.36 -1.82; Ir 1.36 4.09 -1.82; Ir 1.36 6.82 -1.82; Ir 1.36 9.55 -1.82; Ir 4.09 1.36 -1.82; Ir 4.09 4.09 -1.82; Ir 4.09 6.82 -1.82; Ir 4.09 9.55 -1.82; Ir 6.82 1.36 -1.82; Ir 6.82 4.09 -1.82; Ir 6.82 6.82 -1.82; Ir 6.82 9.55 -1.82; Ir 9.55 1.36 -1.82; Ir 9.55 4.09 -1.82; Ir 9.55 6.82 -1.82; Ir 9.55 9.55 -1.82; Ir 0.00 0.00 0.00; Ir 0.00 2.73 0.00; Ir 0.00 5.46 0.00; Ir 0.00 8.19 0.00; Ir 2.73 0.00 0.00; Ir 2.73 2.73 0.00; Ir 2.73 5.46 0.00; Ir 2.73 8.19 0.00; Ir 5.46 0.00 0.00; Ir 5.46 2.73 0.00; Ir 5.46 5.46 0.00; Ir 5.46 8.19 0.00; Ir 8.19 0.00 0.00; Ir 8.19 2.73 0.00; Ir 8.18 5.46 0.00; Ir 8.19 8.19 0.00"}, "layers": [{"copies": 1, "per_nm²": 0.8, "each_further_copy_eV": {"rev-vdW-DF2": -2.98, "r²SCAN+rVV10": -3.31, "optB88-vdW": -2.81, "RPBE": -2.58, "range": "0.73 eV, 25% of their mean size (0.50 eV without RPBE)", "signs": "agree"}, "in_rev-vdW-DF2": {"copies_by_their_bonds": {"Si to 4 Ir": 1}, "bonds_to_the_slab_Å": {"Si–Ir": "2.44"}, "mean_bader_charge_e": 0.85, "work_function_eV": 5.66, "largest_move_of_a_slab_atom_Å": 0.04, "the_last_copy's_wavenumbers_cm-1": "243 243 351 528 533 2123", "structure_Å": "Si 4.09 6.82 1.51; H 4.09 6.82 3.00"}}, {"copies": 3, "per_nm²": 2.5, "each_further_copy_eV": {"rev-vdW-DF2": -3.03, "r²SCAN+rVV10": -3.35, "optB88-vdW": -2.86, "RPBE": -2.62, "range": "0.73 eV, 25% of their mean size (0.49 eV without RPBE)", "signs": "agree"}, "mean_of_all_copies_eV": {"rev-vdW-DF2": -3.01, "r²SCAN+rVV10": -3.33, "optB88-vdW": -2.85, "RPBE": -2.61}, "in_rev-vdW-DF2": {"copies_by_their_bonds": {"Si to 4 Ir": 3}, "bonds_to_the_slab_Å": {"Si–Ir": "2.41 to 2.46"}, "to_the_nearest_other_copy_Å": "3.89", "mean_bader_charge_e": 0.86, "work_function_eV": 5.39, "largest_move_of_a_slab_atom_Å": 0.1, "the_last_copy's_wavenumbers_cm-1": "233 260 354 530 558 2121", "structure_Å": "Si 4.09 6.82 1.53; H 4.09 6.82 3.03; Si 1.34 4.07 1.52; H 1.34 4.06 3.02; Si 6.84 9.57 1.52; H 6.85 9.58 3.02"}}, {"copies": 6, "per_nm²": 5.0, "each_further_copy_eV": {"rev-vdW-DF2": -3.1, "r²SCAN+rVV10": -3.43, "optB88-vdW": -2.92, "RPBE": -2.66, "range": "0.77 eV, 25% of their mean size (0.51 eV without RPBE)", "signs": "agree"}, "mean_of_all_copies_eV": {"rev-vdW-DF2": -3.05, "r²SCAN+rVV10": -3.38, "optB88-vdW": -2.88, "RPBE": -2.63}, "in_rev-vdW-DF2": {"copies_by_their_bonds": {"Si to 4 Ir": 6}, "bonds_to_the_slab_Å": {"Si–Ir": "2.42 to 2.44"}, "to_the_nearest_other_copy_Å": "3.89", "mean_bader_charge_e": 0.88, "work_function_eV": 5.07, "largest_move_of_a_slab_atom_Å": 0.09, "the_last_copy's_wavenumbers_cm-1": "253 254 361 556 559 2109", "structure_Å": "Si 1.40 4.09 1.52; H 1.41 4.09 3.02; Si 1.40 9.55 1.52; H 1.41 9.55 3.02; Si 9.55 6.82 1.54; H 9.55 6.82 3.04; Si 9.55 1.36 1.54; H 9.55 1.36 3.04; Si 6.78 4.09 1.52; H 6.77 4.09 3.02; Si 6.78 9.55 1.52; H 6.77 9.55 3.02"}}, {"copies": 9, "per_nm²": 7.6, "each_further_copy_eV": {"rev-vdW-DF2": -2.66, "r²SCAN+rVV10": -2.97, "optB88-vdW": -2.46, "RPBE": -2.21, "range": "0.76 eV, 30% of their mean size (0.51 eV without RPBE)", "signs": "agree"}, "mean_of_all_copies_eV": {"rev-vdW-DF2": -2.92, "r²SCAN+rVV10": -3.24, "optB88-vdW": -2.74, "RPBE": -2.49}, "in_rev-vdW-DF2": {"copies_by_their_bonds": {"Si to 4 Ir": 9}, "bonds_to_the_slab_Å": {"Si–Ir": "2.38 to 2.46"}, "to_the_nearest_other_copy_Å": "2.88 to 3.76", "contacts_of_bonding_length_between_copies": {"Si–Si": 4}, "mean_bader_charge_e": 0.97, "work_function_eV": 4.77, "largest_move_of_a_slab_atom_Å": 0.2, "the_last_copy's_wavenumbers_cm-1": "306 307 362 654 660 2138", "structure_Å": "Si 4.09 6.84 1.53; H 4.09 6.83 3.03; Si 9.55 1.21 1.56; H 9.55 1.20 3.06; Si 1.52 4.09 1.56; H 1.52 4.09 3.06; Si 6.80 9.55 1.53; H 6.82 9.55 3.03; Si 6.67 4.09 1.56; H 6.66 4.09 3.06; Si 1.38 9.55 1.53; H 1.37 9.55 3.03; Si 9.55 6.98 1.56; H 9.55 6.98 3.06; Si 4.09 1.35 1.53; H 4.09 1.36 3.03; Si 9.55 4.09 1.58; H 9.55 4.09 3.07"}}, {"copies": 10, "per_nm²": 8.4, "each_further_copy_eV": {"rev-vdW-DF2": -1.52, "r²SCAN+rVV10": -1.77, "optB88-vdW": -1.29, "RPBE": -1.08, "range": "0.69 eV, 49% of their mean size (0.48 eV without RPBE)", "signs": "agree"}, "mean_of_all_copies_eV": {"rev-vdW-DF2": -2.78, "r²SCAN+rVV10": -3.09, "optB88-vdW": -2.6, "RPBE": -2.35}, "in_rev-vdW-DF2": {"copies_by_their_bonds": {"Si to 4 Ir": 10}, "bonds_to_the_slab_Å": {"Si–Ir": "2.38 to 2.45"}, "to_the_nearest_other_copy_Å": "2.87", "contacts_of_bonding_length_between_copies": {"Si–Si": 8}, "mean_bader_charge_e": 1.02, "work_function_eV": 4.67, "largest_move_of_a_slab_atom_Å": 0.19, "the_last_copy's_wavenumbers_cm-1": "310 310 362 656 662 2136", "structure_Å": "Si 6.68 9.55 1.56; H 6.66 9.55 3.05; Si 1.22 4.09 1.56; H 1.21 4.09 3.05; Si 6.96 4.09 1.56; H 6.98 4.09 3.05; Si 4.09 1.22 1.56; H 4.09 1.21 3.05; Si 9.55 6.68 1.56; H 9.55 6.66 3.05; Si 9.55 9.55 1.56; H 9.55 9.55 3.06; Si 9.55 1.51 1.56; H 9.55 1.52 3.05; Si 1.50 9.55 1.56; H 1.52 9.55 3.05; Si 4.09 6.96 1.56; H 4.09 6.98 3.05; Si 4.09 4.09 1.56; H 4.09 4.09 3.06"}}, {"copies": 12, "per_nm²": 10.1, "each_further_copy_eV": {"rev-vdW-DF2": -1.34, "r²SCAN+rVV10": -1.58, "optB88-vdW": -1.11, "RPBE": -0.87, "range": "0.71 eV, 58% of their mean size (0.47 eV without RPBE)", "signs": "agree"}, "mean_of_all_copies_eV": {"rev-vdW-DF2": -2.54, "r²SCAN+rVV10": -2.84, "optB88-vdW": -2.35, "RPBE": -2.1}, "in_rev-vdW-DF2": {"copies_by_their_bonds": {"Si to 4 Ir": 12}, "bonds_to_the_slab_Å": {"Si–Ir": "2.33 to 2.50"}, "to_the_nearest_other_copy_Å": "2.88 to 2.89", "contacts_of_bonding_length_between_copies": {"Si–Si": 16}, "mean_bader_charge_e": 1.12, "work_function_eV": 4.39, "largest_move_of_a_slab_atom_Å": 0.3, "the_last_copy's_wavenumbers_cm-1": "277 365 373 643 674 2136", "structure_Å": "Si 4.24 3.94 1.58; H 4.24 3.95 3.08; Si 1.52 1.21 1.58; H 1.51 1.22 3.08; Si 9.55 1.36 1.63; H 9.55 1.36 3.12; Si 4.09 6.82 1.63; H 4.09 6.82 3.12; Si 9.70 9.40 1.58; H 9.70 9.40 3.08; Si 6.97 6.67 1.58; H 6.97 6.68 3.08; Si 6.67 1.52 1.58; H 6.68 1.51 3.08; Si 3.94 9.70 1.58; H 3.95 9.70 3.08; Si 6.82 9.55 1.63; H 6.82 9.55 3.12; Si 1.21 6.97 1.58; H 1.22 6.97 3.08; Si 9.40 4.24 1.58; H 9.40 4.24 3.08; Si 1.37 4.09 1.63; H 1.36 4.09 3.12"}}, {"copies": 13, "per_nm²": 10.9, "each_further_copy_eV": {"rev-vdW-DF2": -0.54, "r²SCAN+rVV10": -0.8, "optB88-vdW": -0.25, "RPBE": -0.08, "range": "0.72 eV, 172% of their mean size (0.55 eV without RPBE)", "signs": "agree"}, "mean_of_all_copies_eV": {"rev-vdW-DF2": -2.39, "r²SCAN+rVV10": -2.68, "optB88-vdW": -2.19, "RPBE": -1.95}, "in_rev-vdW-DF2": {"copies_by_their_bonds": {"Si to 4 Ir": 13}, "bonds_to_the_slab_Å": {"Si–Ir": "2.32 to 2.50"}, "to_the_nearest_other_copy_Å": "2.72 to 2.85", "contacts_of_bonding_length_between_copies": {"Si–Si": 16}, "mean_bader_charge_e": 1.15, "work_function_eV": 4.27, "largest_move_of_a_slab_atom_Å": 0.3, "the_last_copy's_wavenumbers_cm-1": "312 359 378 659 692 2132", "structure_Å": "Si 4.26 3.92 1.57; H 4.24 3.91 3.07; Si 1.51 1.37 1.60; H 1.48 1.36 3.10; Si 9.50 1.42 1.66; H 9.50 1.42 3.15; Si 4.15 6.77 1.66; H 4.15 6.77 3.15; Si 9.54 9.40 1.60; H 9.56 9.43 3.10; Si 6.99 6.65 1.57; H 7.00 6.68 3.07; Si 6.65 1.53 1.57; H 6.64 1.51 3.07; Si 4.10 9.70 1.60; H 4.09 9.67 3.10; Si 6.82 9.55 1.60; H 6.82 9.55 3.10; Si 1.21 6.81 1.60; H 1.25 6.83 3.10; Si 9.38 4.26 1.57; H 9.41 4.28 3.07; Si 1.36 4.09 1.60; H 1.36 4.09 3.10; Si 1.36 9.55 1.58; H 1.36 9.55 3.07"}}, {"copies": 14, "per_nm²": 11.8, "each_further_copy_eV": {"rev-vdW-DF2": -0.35, "r²SCAN+rVV10": -0.61, "optB88-vdW": -0.05, "RPBE": 0.12, "range": "0.73 eV, 258% of their mean size (0.56 eV without RPBE)", "signs": "differ, but only by RPBE's"}, "mean_of_all_copies_eV": {"rev-vdW-DF2": -2.24, "r²SCAN+rVV10": -2.54, "optB88-vdW": -2.04, "RPBE": -1.8}, "in_rev-vdW-DF2": {"copies_by_their_bonds": {"Si to 4 Ir": 14}, "bonds_to_the_slab_Å": {"Si–Ir": "2.33 to 2.44"}, "to_the_nearest_other_copy_Å": "2.73 to 2.90", "contacts_of_bonding_length_between_copies": {"Si–Si": 24}, "mean_bader_charge_e": 1.19, "work_function_eV": 4.12, "largest_move_of_a_slab_atom_Å": 0.29, "the_last_copy's_wavenumbers_cm-1": "295 351 378 633 665 2118", "structure_Å": "Si 1.36 4.26 1.60; H 1.36 4.24 3.10; Si 9.55 4.09 1.58; H 9.55 4.10 3.07; Si 4.09 4.09 1.58; H 4.09 4.10 3.07; Si 9.38 1.37 1.60; H 9.41 1.37 3.10; Si 6.82 9.72 1.60; H 6.82 9.69 3.10; Si 6.82 3.93 1.60; H 6.82 3.95 3.09; Si 1.36 1.37 1.69; H 1.37 1.37 3.18; Si 6.82 6.82 1.69; H 6.82 6.82 3.18; Si 4.09 9.55 1.58; H 4.09 9.55 3.07; Si 9.55 9.55 1.58; H 9.55 9.55 3.07; Si 3.93 6.82 1.60; H 3.95 6.82 3.10; Si 1.36 9.39 1.60; H 1.37 9.41 3.09; Si 4.26 1.36 1.60; H 4.23 1.36 3.09; Si 9.72 6.82 1.60; H 9.69 6.82 3.09"}}, {"copies": 16, "per_nm²": 13.4, "each_further_copy_eV": {"rev-vdW-DF2": 0.06, "r²SCAN+rVV10": -0.15, "optB88-vdW": 0.38, "RPBE": 0.56, "range": "0.71 eV, 247% of their mean size (0.53 eV without RPBE)", "signs": "differ"}, "mean_of_all_copies_eV": {"rev-vdW-DF2": -1.96, "r²SCAN+rVV10": -2.24, "optB88-vdW": -1.73, "RPBE": -1.5}, "in_rev-vdW-DF2": {"copies_by_their_bonds": {"Si to 4 Ir": 16}, "bonds_to_the_slab_Å": {"Si–Ir": "2.37"}, "to_the_nearest_other_copy_Å": "2.73", "contacts_of_bonding_length_between_copies": {"Si–Si": 32}, "mean_bader_charge_e": 1.24, "work_function_eV": 3.79, "largest_move_of_a_slab_atom_Å": 0.24, "the_last_copy's_wavenumbers_cm-1": "358 358 365 663 664 2141", "structure_Å": "Si 4.09 4.09 1.62; H 4.09 4.09 3.12; Si 1.36 1.36 1.62; H 1.36 1.36 3.12; Si 9.55 1.36 1.62; H 9.55 1.36 3.12; Si 4.09 6.82 1.62; H 4.09 6.82 3.12; Si 9.55 9.55 1.62; H 9.55 9.55 3.12; Si 6.82 6.82 1.62; H 6.82 6.82 3.12; Si 6.82 1.36 1.62; H 6.82 1.36 3.12; Si 4.09 9.55 1.62; H 4.09 9.55 3.12; Si 6.82 9.55 1.62; H 6.82 9.55 3.12; Si 1.36 6.82 1.62; H 1.36 6.82 3.12; Si 9.55 4.09 1.62; H 9.55 4.09 3.12; Si 1.36 4.09 1.62; H 1.36 4.09 3.12; Si 4.09 1.36 1.62; H 4.09 1.36 3.12; Si 1.36 9.55 1.62; H 1.36 9.55 3.12; Si 9.55 6.82 1.62; H 9.55 6.82 3.12; Si 6.82 4.09 1.62; H 6.82 4.09 3.12"}}, {"copies": 17, "per_nm²": 14.3, "each_further_copy_eV": {"rev-vdW-DF2": 3.56, "r²SCAN+rVV10": 3.92, "optB88-vdW": 3.53, "RPBE": 3.88, "range": "0.39 eV, 10% of their mean size (0.39 eV without RPBE)", "signs": "agree"}, "mean_of_all_copies_eV": {"rev-vdW-DF2": -1.63, "r²SCAN+rVV10": -1.88, "optB88-vdW": -1.42, "RPBE": -1.19}, "in_rev-vdW-DF2": {"copies_by_their_bonds": {"Si to 4 Ir": 15, "Si to 1 Ir": 2}, "bonds_to_the_slab_Å": {"Si–Ir": "2.32 to 2.47"}, "to_the_nearest_other_copy_Å": "2.16 to 2.74", "contacts_of_bonding_length_between_copies": {"Si–Si": 33}, "work_function_eV": 3.88, "largest_move_of_a_slab_atom_Å": 0.62, "the_last_copy_is_bonded": "Si to 4 Ir", "the_last_copy's_wavenumbers_cm-1": "299 320 407 593 657 2081", "structure_Å": "Si 1.36 9.55 1.59; H 1.36 9.55 3.08; Si 6.82 4.09 1.59; H 6.82 4.09 3.08; Si 6.80 6.81 1.59; H 6.84 6.83 3.08; Si 4.10 6.83 1.64; H 4.21 6.93 3.13; Si 9.56 9.57 1.59; H 9.55 9.53 3.08; Si 9.54 1.35 1.64; H 9.44 1.25 3.13; Si 0.60 3.33 2.96; H 0.00 2.72 4.19; Si 6.85 1.37 1.59; H 6.80 1.36 3.08; Si 1.20 6.84 1.67; H 1.13 7.20 3.12; Si 4.11 1.34 1.56; H 4.15 1.31 3.05; Si 2.13 4.86 2.96; H 2.73 5.46 4.19; Si 6.82 9.55 1.60; H 6.82 9.55 3.09; Si 9.53 4.26 1.67; H 9.17 4.33 3.12; Si 4.12 3.93 1.67; H 4.48 3.86 3.12; Si 4.08 9.53 1.59; H 4.10 9.57 3.08; Si 9.53 6.84 1.56; H 9.49 6.88 3.05; Si 1.53 1.34 1.67; H 1.60 0.99 3.12"}}], "denser_layers": "The search stopped once further copies bound over 3.5 eV more weakly than a lone one on PET-MAD. Beyond 16 in the cell further copies bind over 3.5 eV more weakly than a lone one in rev-vdW-DF2, so those rows are forced packings. A real layer may saturate well before that.", "whether_the_methods_agree_on_further_copies": {"margin_eV": 0.05, "on_each_member's_sign": {"agree": 8, "disagree": 2}, "on_each_pair's_order": {"agree": 43, "disagree": 0, "too_close_to_tell": 2}}, "run_times": ["a search for a fragment's layers with the learned potential PET-MAD (118 atoms): 3,638 s on 16 vCPUs (Intel Xeon).", "anneals by molecular dynamics, and relaxations with a learned potential, and not DFT, 10 runs (82 to 114 atoms): 79 to 123 s each on one shared H100.", "relaxations with a learned potential, and not DFT, 10 runs (82 to 114 atoms): 1 to 2 s each on one shared H100.", "rev-vdW-DF2 relaxation of a slab in our DFT code, 32 runs (80 to 114 atoms): 54 to 426 s each on 16 vCPUs (AMD EPYC, Intel Xeon).", "rev-vdW-DF2 single point on a slab in our DFT code, with a search for lower electronic states, 12 runs (80 to 114 atoms): 29 to 2,184 s each on 16 vCPUs (AMD EPYC, Intel Xeon).", "r²SCAN+rVV10 single point on a slab in our DFT code, with a search for lower electronic states, 11 runs (80 to 114 atoms): 193 to 873 s each on 16 vCPUs (AMD EPYC, Intel Xeon).", "optB88-vdW single point on a slab in our DFT code, with a search for lower electronic states, 11 runs (80 to 114 atoms): 49 to 227 s each on 16 vCPUs (AMD EPYC, Intel Xeon).", "RPBE single point on a slab in our DFT code, with a search for lower electronic states, 11 runs (80 to 114 atoms): 47 to 109 s each on 16 vCPUs (AMD EPYC, Intel Xeon).", "rev-vdW-DF2 force constants of an adsorbate by finite differences in our DFT code, 10 runs (82 to 114 atoms): 257 to 680 s each on 16 vCPUs (AMD EPYC, Intel Xeon)."]}